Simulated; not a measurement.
{"formula": "Ho2Fe3Si5", "space_group": "P4/mnc", "property": "magnetic moments under pressure", "method": {"name": "r²SCAN, from cells of slightly less and more volume with the shape and atoms relaxed, at 0 K", "program": "our DFT code", "known_error": "In our tests of r²SCAN on three strongly magnetic metals, the net moment's fall with pressure was within 12% of the measured one in two of them, but three times too small in YFe₂, and in 29 crystals whose d ln m/d ln V was 1 or more, another meta-GGA found no magnetic order in half, and typically differed by a factor of two in the rest; none of those tests used our PAW files with 4f in the core."}, "notes": ["The remaining notes are on the crystal's structure and ground state.", "Ho is calculated as trivalent, with its 4f electrons held in the core, so their moment and levels are left out. Its PAW file is pslibrary's, regenerated with an added f projector that was set by agreement with VASP.", "r²SCAN can give a metal moments that are too large, or that the real one lacks, and can choose the wrong order."], "caution": "The crystal's structure or ground state is in some doubt; see the notes after the results.", "values": {"log_moment_slope_with_log_volume": 8.18, "hydrostatic_bulk_modulus_GPa": 137}, "structure": {"cell": {"a": 10.29, "c": 5.451}, "sites": [["Ho", "8h", 0.0689, 0.2372, 0], ["Fe", "4d", 0, 0.5, 0.25], ["Fe", "8h", 0.3544, 0.6237, 0], ["Si", "4e", 0, 0, 0.2703], ["Si", "8g", 0.1774, 0.6774, 0.25], ["Si", "8h", 0.1788, 0.4793, 0]], "relaxed_in": "r²SCAN", "starting_structure": "a calculated one from the Materials Project"}, "ground_state": {"method": "r²SCAN", "program": "our DFT code", "energy_above_hull_meV_per_atom": 0, "magnetic_order_without_4f_moments": "antiferromagnetic", "kind_of_order_is_decided_in_this_method": false}, "notes_on_the_results": {"notes": ["With 2% less and more volume (steps of 0.02 in ln V), and the shape and atoms relaxed, in the same magnetic order, the pressure changes by +2.86 and −2.61 GPa, which is a bulk modulus of 137 GPa. Each 1% of volume changes a by 0.28% and c by 0.43%.", "The integral of the spin density's size, which is 0.25 μB per atom, changes by −17.28% when squeezed and by +15.43% when stretched, so d ln m/d ln V is 8.18.", "The remaining notes are on the crystal's structure and ground state.", "The magnetic order is undecided, since the lowest states are too close to rank with confidence."]}, "run_times": {"this_property": ["Our DFT code, r²SCAN relaxation in a fixed cell, 5 runs (40 atoms, 160 k-points, spin-polarised): from 81 s (2 steps) to 7.1 min (5 steps) on 16 vCPUs, summing to 16 min."]}}